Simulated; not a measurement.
{"formula": "BaAlSn3", "space_group": "Cmcm", "property": "relaxed structure and formation energy", "method": {"name": "r²SCAN", "program": "dft", "known_error": "On alloys and other crystals with few anions or none in our tests, it missed measured formation enthalpies by 0.05 eV per atom and volumes by 1.5% on average. Its competing phases and elements may have used any of our builds. Put on one zero, their energies agreed within 0.13 meV per atom in nine of ten, but about one magnetic run in fifty ended in another state."}, "notes": ["A learned potential took the relaxation's first steps, and DFT finished it. No distortion of lower symmetry was looked for, except any that an order of spins or orbitals brings, so the crystal may be unstable against one.", "The values with spin–orbit coupling rest on a further run, with no atom moved. All the others leave it out.", "The hull is built from a list of measured and predicted phases of these elements, in the same method. Most of those were relaxed by a learned potential and then loosely by DFT, which in a few left the potential's cell as it was.", "The states at the Fermi level are averaged over about 0.1 eV.", "A label such as Sn1 counts that element's sites, in the structure's order.", "The formation energy is relative to bcc Ba, fcc Al and grey Sn.", "Our list of phases has no other structure of this formula, so none was compared.", "r²SCAN puts grey tin, the reference for Sn, about 0.1 eV per atom too far below white tin, the metal (against the real difference in Mehl et al., arXiv:2010.07168). So a metal's formation energy can be about 0.1 eV too high for each Sn atom, as our fit to measured intermetallics also finds, with a wide scatter. That changes its energy above the hull only where elemental Sn is a competing phase."], "structure": {"cell": {"a": 7.556, "b": 10.505, "c": 7.506}, "sites": [["Ba", "4c", 0, 0.2358, 0.25], ["Al", "4c", 0, 0.6177, 0.25], ["Sn", "4c", 0, 0.8797, 0.25], ["Sn", "8e", 0.2724, 0, 0]], "relaxed_in": "r²SCAN", "before_relaxation": {"source": "a calculated one from the Alexandria database", "space_group": "Cmcm", "cell": {"a": 7.766, "b": 10.611, "c": 7.37}, "sites": [["Ba", "4c", 0, 0.2368, 0.25], ["Al", "4c", 0, 0.6186, 0.25], ["Sn", "4c", 0, 0.8793, 0.25], ["Sn", "8e", 0.2727, 0, 0]]}}, "values": {"formation_energy_eV_per_atom": -0.375, "energy_above_hull_meV_per_atom": 42, "cohesive_energy_eV_per_atom": 3.46, "band_gap_eV": 0.0, "states_at_fermi_level_per_eV_per_atom": 0.34, "unenhanced_sommerfeld_coefficient_mJ_per_K2_per_mol_of_atoms": 0.81, "density_g_per_cm3": 5.8, "volume_Å3_per_atom": 29.79, "magnetic_order": "none", "formation_energy_with_spin_orbit_eV_per_atom": -0.376, "band_gap_with_spin_orbit_eV": 0.0, "states_at_fermi_level_with_spin_orbit_per_eV_per_atom": 0.35, "dimensions_of_bonding": 3, "is_polar": false, "nearest_neighbours_Å": {"Al–Sn": 2.75, "Ba–Sn": 3.73}, "neighbours": {"Ba": "13 Sn at 3.73 to 4.07 Å and 5 Al (2 at 3.98, 1 at 4.01 and 2 at 4.06 Å)", "Al": "5 Sn (1 at 2.75 and 4 at 2.83 Å) and 5 Ba (2 at 3.98, 1 at 4.01 and 2 at 4.06 Å)", "Sn1": "1 Al at 2.75 Å, 4 Sn at 3.06 Å and 5 Ba (1 at 3.74, 2 at 3.94 and 2 at 4.07 Å)", "Sn2": "2 Al at 2.83 Å, 5 Sn (2 at 3.06, 1 at 3.44 and 2 at 3.75 Å) and 4 Ba (2 at 3.73 and 2 at 3.77 Å)"}, "lowest_mixture_of_other_formulas": [{"formula": "BaSn2", "space_group": "P-3m1", "share_of_atoms": 0.6, "formation_energy_eV_per_atom": -0.696, "structure_is_from": "the Materials Project"}, {"formula": "Al", "share_of_atoms": 0.2}, {"formula": "Sn", "share_of_atoms": 0.2}], "energy_above_that_mixture_meV_per_atom": 42}, "notes_on_the_results": {"notes": ["No moments survive from a start with parallel spins."]}, "run_times": {"relaxation_and_ground_state": ["The learned potential PET-MAD, first guess at the structure, which DFT may not use (10 atoms): 15 s on 4 vCPUs (AMD EPYC).", "r²SCAN single point, 4 runs (10 atoms): from 11 s (128 k-points, light settings) to 21 s (300 k-points) on 4 vCPUs (AMD EPYC), summing to 64 s.", "r²SCAN relaxation, 2 runs (10 atoms): 17 s (144 k-points, 9 steps) and 18 s (300 k-points, 6 steps) on 16 vCPUs (AMD EPYC).", "r²SCAN single point with band energies (10 atoms, 144 k-points, bands at 140 k-points): 16 s on 16 vCPUs (AMD EPYC).", "r²SCAN single point with density of states (10 atoms, 64 k-points, 512-point k-mesh for the density of states): 13 s on 16 vCPUs (AMD EPYC).", "r²SCAN+SOC single point with density of states (10 atoms, 64 k-points, 512-point k-mesh for the density of states): 28 s on 16 vCPUs (AMD EPYC).", "Together these used 30 vCPU-minutes."]}}